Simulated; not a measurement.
{"formula": "Bi4Ti3O12", "space_group": "Pc", "property": "vacancy", "of": {"defect": "Bi vacancy", "site": ["Bi", "2a", 0.4459, 0.2464, 0.7437], "charge": 0}, "method": {"name": "r²SCAN supercell, relaxed in a fixed cell", "program": "dft", "known_error": "In 25 pure metals the vacancy's energy was 0.3 eV from the measured one on average and up to 1.1 eV off, and five vacancies other than O's in compounds with a gap were 0.2 to 1.1 eV too low; no alloy or metallic compound was checked, and of magnetic compounds only two oxides, whose O vacancies were 0.3 and 0.9 eV too high."}, "notes": ["It is in a supercell of 152 atoms that repeats every 10.9 Å.", "In the compound the chemical potential of Bi is at most its element's, and wherever it is lower, the vacancy costs less by as much.", "Only the neutral defect was calculated, though in a crystal with a gap a charged one may cost less.", "An element's sites are numbered in the order in which the structure lists them.", "The values leave out spin–orbit coupling.", "The remaining notes are on the crystal's structure and ground state.", "With spin–orbit coupling a gap in r²SCAN is usually too narrow, so it needn't be nearer the real one than the gap without."], "caution": "Some of these results are doubtful; see the notes after them.", "values": {"formation_energy_with_its_atom_put_in_its_element_eV": 5.87, "the_same_with_no_atom_moved_eV": 8.17, "element_as": "rhombohedral Bi (space group R-3m)", "change_of_net_moment_muB": 1.0}, "structure": {"cell": {"a": 16.789, "b": 5.41, "c": 5.464, "beta": 99.33}, "sites": [["Bi", "2a", 0, 0.227, 0], ["Bi", "2a", 0.154, 0.2712, 0.5815], ["Bi", "2a", 0.4459, 0.2464, 0.7437], ["Bi", "2a", 0.7114, 0.25, 0.8803], ["Ti", "2a", 0.3225, 0.2508, 0.2317], ["Ti", "2a", 0.5814, 0.2524, 0.3573], ["Ti", "2a", 0.8346, 0.252, 0.49], ["O", "2a", 0.0782, 0.4896, 0.8176], ["O", "2a", 0.0784, 0.01, 0.3177], ["O", "2a", 0.2183, 0.3041, 0.1861], ["O", "2a", 0.3347, 0.0352, 0.5378], ["O", "2a", 0.3584, 0.4838, 1.0006], ["O", "2a", 0.4656, 0.1856, 0.348], ["O", "2a", 0.5661, 0.4633, 0.6677], ["O", "2a", 0.6004, 0.0267, 0.1244], ["O", "2a", 0.6983, 0.3229, 0.4671], ["O", "2a", 0.8001, 0.0282, 0.2177], ["O", "2a", 0.8276, 0.4515, 0.8026], ["O", "2a", 0.9397, 0.191, 0.5527]], "relaxed_in": "r²SCAN", "starting_structure": "a calculated one from the Materials Project"}, "ground_state": {"method": "r²SCAN", "program": "dft", "energy_above_hull_meV_per_atom": 0, "magnetic_order": "none"}, "notes_on_the_results": {"notes": ["Of the sites that DFT relaxed, the cheapest is Bi3.", "Relaxing moves the nearest atoms: 6 O by 0.04 to 0.45 Å outwards. The distances that shorten by 0.4 Å or more, to under 3.6 Å, are 1 Bi–O from 2.74 to 2.22 Å, 1 Bi–O from 3.28 to 2.80 Å, 1 O–O from 3.31 to 2.83 Å, 1 O–O from 4.04 to 3.33 Å and 1 O–O from 4.05 to 3.50 Å.", "The crystal's gap in r²SCAN is 2.78 eV, and the vacancy leaves 1.0 empty states in it, about 0.3 eV above the valence band, and 2.0 empty states in it, about 0.9 eV above the valence band.", "Many real oxides, nitrides and halides trap a hole on one or two anions beside a cation's vacancy, and a functional without exact exchange tends to spread it. So such a vacancy's empty levels may lie much deeper in the gap, and nothing here shows that it is a shallow acceptor.", "A learned potential (PET-OMat) gave DFT its first guesses, and found no other low minimum by pushing the atoms around this vacancy. DFT also started from the undistorted crystal, and that gave the form that counts. Eight further starting structures for DFT, on two of the sites, had a new bond between two of the vacancy's anions. Those gave no clearly lower form. Also relaxed: Bi3 from a starting structure with bonded anions, 0.04 eV higher (its largest move is O's 1.48 Å and its shortest new contact is O–O at 1.32 Å); Bi3 from its first guess, 0.07 eV higher (its largest move is O's 0.42 Å and its shortest new contact is Bi–O at 2.29 Å); Bi4 from its first guess, 0.07 eV higher (its largest move is O's 0.86 Å and its shortest new contact is Bi–O at 2.29 Å); Bi4 from a starting structure with bonded anions, 0.13 eV higher; Bi4 from the undistorted crystal, 0.16 eV higher; Bi3 from a starting structure with bonded anions, 0.37 eV higher; Bi4 from a starting structure with bonded anions, 0.38 eV higher; Bi4 from a starting structure with bonded anions, 0.64 eV higher; Bi3 from a starting structure with bonded anions, 0.79 eV higher; Bi4 from a starting structure with bonded anions, 0.81 eV higher; Bi3 from a starting structure with bonded anions, 0.93 eV higher. Further sites were relaxed only with that potential, which can't rule out Bi2 and Bi1.", "The remaining notes are on the crystal's structure and ground state.", "The ground state's band edges weren't searched for again with spin–orbit coupling, so its gap with that may be too wide.", "Without spin–orbit coupling, a wide gap in r²SCAN of an oxide of Bi is typically within about 10% of the measured edge of absorption."]}, "run_times": {"this_property": ["Choice of a supercell: 1 s on 16 vCPUs (AMD EPYC).", "The learned potential PET-OMat, relaxations of a supercell with a vacancy (151 atoms, 4 defect positions): 3.8 min on 16 vCPUs (Intel Xeon).", "r²SCAN relaxation in a fixed cell, 25 runs (3 k-points): from 2.1 min (151 atoms, 12 steps) to 7.1 min (151 atoms, spin-polarised, 16 steps) on 16 vCPUs (AMD EPYC), summing to 87 min.", "r²SCAN single point, 33 runs: from 25 s (38 atoms, 48 k-points) to 6.0 min (151 atoms, 12 k-points, spin-polarised) on 16 vCPUs (AMD EPYC), summing to 72 min.", "r²SCAN single point (38 atoms, 12 k-points): 29 s on 4 vCPUs (AMD EPYC).", "Together these used 43 vCPU-hours.", "Its runs, timed or not, include those on the perfect crystal, but not any shared ones behind its element's energy."]}}